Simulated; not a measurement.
{"formula": "ZnZr4N2S", "space_group": "P-6m2", "property": "relaxed structure and formation energy", "method": {"name": "r²SCAN", "program": "dft", "known_error": "On compounds other than oxides and halides in our tests, it missed measured formation enthalpies by 0.06 eV per atom and volumes by 1.6% on average. Its competing phases and elements may have used any of our builds. Put on one zero, their energies agreed within 0.13 meV per atom in nine of ten, but about one magnetic run in fifty ended in another state."}, "notes": ["A learned potential took the relaxation's first steps, and DFT finished it. No distortion of lower symmetry was looked for, except any that an order of spins or orbitals brings, so the crystal may be unstable against one.", "The hull is built from a list of measured and predicted phases of these elements, in the same method. Most of those were relaxed by a learned potential and then loosely by DFT, which in a few left the potential's cell as it was.", "In our tests the cohesive energies of 22 transition metals missed by 0.4 eV per atom on average, and a compound carries its elements' errors in proportion.", "The states at the Fermi level are averaged over about 0.1 eV.", "A label such as Zr1 counts that element's sites, in the structure's order.", "Our list of phases has no other structure of this formula, so none was compared."], "values": {"formation_energy_eV_per_atom": -1.453, "energy_above_hull_meV_per_atom": 88, "cohesive_energy_eV_per_atom": 6.05, "band_gap_eV": 0.0, "states_at_fermi_level_per_eV_per_atom": 0.3, "unenhanced_sommerfeld_coefficient_mJ_per_K2_per_mol_of_atoms": 0.72, "density_g_per_cm3": 6.54, "volume_Å3_per_atom": 15.56, "magnetic_order": "none", "dimensions_of_bonding": 3, "is_polar": false, "nearest_neighbours_Å": {"Zr–N": 2.25, "Zr–S": 2.64, "Zn–Zr": 2.93}, "neighbours": {"Zn": "6 Zr at 2.93 Å and 6 Zn at 3.33 Å [anticuboctahedron]", "Zr1": "3 N at 2.31 Å, 3 S at 2.64 Å and 10 Zr (3 at 3.11, 6 at 3.33 and 1 at 3.62 Å) [ZrN₃S₃ octahedron, angles 78 to 94°]", "Zr2": "3 N at 2.25 Å, 3 Zn at 2.93 Å and 9 Zr (3 at 3.11 and 6 at 3.33 Å)", "N": "6 Zr (3 at 2.25 and 3 at 2.31 Å)", "S": "6 Zr at 2.64 Å"}, "lowest_mixture_of_other_formulas": [{"formula": "ZrN", "space_group": "P6_3/mmc", "share_of_atoms": 0.375, "formation_energy_eV_per_atom": -1.953, "structure_is_from": "our own calculations"}, {"formula": "ZrS", "space_group": "P-6m2", "share_of_atoms": 0.25, "formation_energy_eV_per_atom": -1.859, "structure_is_by_analogy": true}, {"formula": "Zr3Zn3N", "space_group": "Fd-3m", "share_of_atoms": 0.219, "formation_energy_eV_per_atom": -0.849, "structure_is_from": "the Materials Project"}, {"formula": "Zr3ZnN", "space_group": "Cmcm", "share_of_atoms": 0.156, "formation_energy_eV_per_atom": -1.012, "structure_is_from": "the Materials Project"}], "energy_above_that_mixture_meV_per_atom": 88}, "structure": {"cell": {"a": 3.332, "c": 12.949}, "sites": [["Zn", "1a", 0, 0, 0], ["Zr", "2g", 0, 0, 0.3601], ["Zr", "2h", "1/3", "2/3", 0.171], ["N", "2i", "2/3", "1/3", 0.2614], ["S", "1d", "1/3", "2/3", 0.5]], "relaxed_in": "r²SCAN", "before_relaxation": {"source": "a calculated one from the Open Quantum Materials Database", "space_group": "P-6m2", "cell": {"a": 3.337, "c": 13.001}, "sites": [["Zn", "1a", 0, 0, 0], ["Zr", "2g", 0, 0, 0.3601], ["Zr", "2h", "1/3", "2/3", 0.1705], ["N", "2i", "2/3", "1/3", 0.2603], ["S", "1d", "1/3", "2/3", 0.5]]}}, "notes_on_the_results": {"notes": ["Through its 3 N and 3 S, Zr1 shares a face with 1 Zr, edges with 9 Zr, and corners with 9 Zr (Zr–N/S–Zr 137 to 178°). Through its 3 N, Zr2 shares edges with 3 Zr, and corners with 9 Zr (Zr–N–Zr 95 to 178°). That count leaves out Zn.", "The formation energy is relative to hcp Zn, ω-Zr (lower in r²SCAN than its usual form), N₂ molecules and orthorhombic S₈.", "The ZrN in the mixture lies 16 meV per atom below a measured form, which is in space group Fm-3m (COD 1538058).", "No lower state came from starting with parallel spins."]}, "run_times": {"relaxation_and_ground_state": ["The learned potential PET-MAD, first guess at the structure, which DFT may not use (8 atoms): 16 s on 4 vCPUs (AMD EPYC).", "r²SCAN single point, 5 runs (8 atoms): from 8 s (363 k-points, light settings) to 16 s (900 k-points) on 4 vCPUs (AMD EPYC), summing to 55 s.", "r²SCAN relaxation (8 atoms, 363 k-points, 6 steps): 17 s on 4 vCPUs (AMD EPYC).", "r²SCAN single point with band energies (8 atoms, 432 k-points, bands at 150 k-points): 23 s on 4 vCPUs (AMD EPYC).", "Together these used 7.4 vCPU-minutes."]}}